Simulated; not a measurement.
{"formula": "NiZn15", "space_group": "P-6m2", "property": "plasma frequency and Fermi velocity", "method": {"name": "r²SCAN", "program": "The DFT code and BoltzTraP2 26.3.1", "known_error": "In our tests on 28 metals, its plasma frequencies missed the measured ones by 13% in the median and were mostly too high, most of all in the magnets Fe and FeSn, at 1.7 and 2.6 times the measured."}, "notes": ["BoltzTraP2 interpolated the bands from 3600 irreducible k-points. The sums over the Fermi surface are at 300 K, without spin–orbit coupling. The plasma frequency is Drude's, unscreened. All electrons are taken to have one mean free path λ, which isn't calculated. Correlations that make electrons heavier are left out."], "structure": {"cell": {"a": 5.445, "c": 8.489}, "sites": [["Ni", "1a", 0, 0, 0], ["Zn", "1b", 0, 0, 0.5], ["Zn", "2h", "1/3", "2/3", 0.2542], ["Zn", "3j", 0.4981, 0.5019, 0], ["Zn", "3k", 0.5022, 0.4978, 0.5], ["Zn", "6n", 0.8367, 0.1633, 0.2437]], "relaxed_in": "r²SCAN", "starting_structure": "a calculated one from the Alexandria database"}, "values": {"plasma_frequency_eV": 6.72, "rms_fermi_velocity_1e5_m_per_s": 11.6, "resistivity_times_mean_free_path_1e-16_ohm_m2": 13.4, "lowest_plasma_frequency_eV": 6.71, "highest_plasma_frequency_eV": 6.72, "resistivity_times_mean_free_path_along_best_axis_1e-16_ohm_m2": 13.3, "resistivity_times_mean_free_path_along_worst_axis_1e-16_ohm_m2": 13.5}, "ground_state": {"method": "r²SCAN", "program": "dft", "energy_above_hull_meV_per_atom": 18, "magnetic_order": "none"}, "notes_on_the_results": {"notes": ["The plasma frequency is 6.72 eV in the ab plane and 6.71 along c, with a root mean square of 6.72. On their own k-mesh, these sums have 0.17 states per eV and atom at the Fermi level.", "The resistivity times λ is 13.3 × 10⁻¹⁶ Ω m² in the ab plane and 13.5 along c, with a harmonic mean of 13.4."]}, "run_times": {"this_property": ["r²SCAN single point with band energies, 13 runs (16 atoms, 245 k-points): from 11 s (bands at 48 k-points) to 98 s (bands at 1,200 k-points) on 16 vCPUs, summing to 12 min.", "BoltzTraP2, band interpolation and Boltzmann transport, 5 runs (16 atoms, 10 bands): from 15 s (95 irreducible k-points) to 22 s (1,368 irreducible k-points) on 4 vCPUs (AMD EPYC), summing to 87 s.", "BoltzTraP2, band interpolation and Boltzmann transport (16 atoms, 10 bands, 3,600 irreducible k-points): 98 s on 32 vCPUs (AMD EPYC).", "Together these used 4.1 vCPU-hours."]}}